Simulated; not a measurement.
{"formula": "Ba3Bi2TeO9", "space_group": "P-3c1", "property": "an insulator's gap by GW with its levels iterated, and r²SCAN's screening held", "method": {"name": "evGW₀, starting from the crystal as relaxed in r²SCAN", "program": "VASP 6.6.1; our DFT code", "as_run": ["evGW₀, by VASP on top of our DFT code's G₀W₀, on the structure that r²SCAN relaxed in our DFT code, without spin–orbit coupling or phonons. The levels in G are iterated, while the orbitals and the screening stay r²SCAN's."], "by_quantity": ["band gap, least direct gap: evGW₀"], "in_general": "The quasiparticle levels are put back into the Green's function until they reproduce themselves, while the orbitals and the screening stay r²SCAN's. That suits s and p semiconductors, and fails where r²SCAN's bands are poor. Spin–orbit coupling and phonons are left out. On nine simple solids it missed measured gaps, with phonons' effect removed, by 0.1 eV on average and 0.4 at worst. Our DFT code calculates the first step and VASP the further cycles. Our own scripts extrapolate the first step in plane waves and k-points, add the cycles' change, and interpolate onto denser bands."}, "notes": ["evGW₀, by VASP on top of our DFT code's G₀W₀, on the structure that r²SCAN relaxed in our DFT code, without spin–orbit coupling or phonons. The levels in G are iterated, while the orbitals and the screening stay r²SCAN's."], "structure": {"cell": {"a": 6.212, "c": 14.819}, "sites": [["Ba", "2a", 0, 0, 0.25], ["Ba", "4d", "1/3", "2/3", 0.081], ["Bi", "4d", "1/3", "2/3", 0.3324], ["Te", "2b", 0, 0, 0], ["O", "6f", 0.4459, 0, 0.25], ["O", "12g", 0.0759, 0.2857, 0.9248]], "relaxed_in": "r²SCAN", "starting_structure": "a measured one from the Crystallography Open Database"}, "values": {"band_gap_by_evGW₀_in_eV": 3.72, "least_direct_gap_by_evGW₀_in_eV": 3.87}, "notes_on_the_results": {"notes": ["Band gap by evGW₀: 3.72 eV, indirect, from a point near k = (0.01, 0.25, 0.11) to Γ. At their nearest, the two edges' k-points lie 0.30 Å⁻¹ apart. The least direct gap is 3.87 eV, at Γ. Here k is in the reciprocal axes of the conventional cell.", "Between the two edge states r²SCAN gives a gap of 2.61 eV, one step of GW from it gives 3.60 and evGW₀ gives 3.72.", "One step keeps only the share Z of the correction, 0.78 at the top and 0.82 at the bottom, and iterating the levels restores part of the rest.", "Convergence: the first step is our DFT code's, extrapolated in its k-mesh and basis, with a remainder that is fitted to higher cutoffs in small cells. What the cycles add to it is VASP's, on 4 k-points with the screening cut off at 100 eV. The numerical error is about ±0.12 eV, its largest part from the first step's extrapolations.", "Spin–orbit coupling narrows r²SCAN's gap by 0.84 eV, which isn't included."], "on_the_method": {"caveats": ["The numerical error is about ±0.12 eV, its largest part from the first step's extrapolations."], "uncertainty_of_the_calculation": {"band gap": "0.12 eV"}}}, "run_times": {"this_calculation": ["Our DFT code, G₀W₀@r²SCAN quasiparticle energies with their ground state (30 atoms, 4 k-points, 1,255 bands, 100 eV screening cutoff): 30 s on 4 vCPUs (Intel Xeon).", "Our DFT code, G₀W₀@r²SCAN quasiparticle energies with their ground state, 3 runs (30 atoms): from 16 s (9 k-points, 1,255 bands, 100 eV screening cutoff) to 87 s (4 k-points, 2,529 bands, 165 eV screening cutoff) on 16 vCPUs, summing to 2.2 min.", "Our DFT code, G₀W₀@r²SCAN quasiparticle energies with their ground state (30 atoms, 4 k-points, 4,860 bands, 260 eV screening cutoff): 2.3 min on 60 vCPUs (AMD EPYC).", "Our DFT code, r²SCAN single point with band energies, 2 runs (30 atoms, 36 k-points, bands at 2 k-points): 11 to 15 s each on 4 vCPUs (Intel Xeon).", "Our DFT code, r²SCAN+SOC single point with band energies (30 atoms, 36 k-points, with a search for the band edges over many further k-points): 32 s on 16 vCPUs (AMD EPYC)."]}}